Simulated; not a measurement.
{"formula": "BaLa2WO7", "space_group": "P2_1/c", "property": "large polarons", "method": {"name": "r²SCAN, by Fröhlich's model and Feynman's solution of it, from the band masses, the Born charges and the vibrations at Γ", "program": "dft", "known_error": "In our tests on six simple semiconductors and halides, the electrons' coupling lay within 20% of the value that follows from measurements in five (listed by Devreese, arXiv:cond-mat/0004497) and was half of it in CuCl (whose measured phonon we took from memory), and holes, edges of d or f bands and compounds of Pb, Bi or Po weren't tested."}, "notes": ["Spin–orbit coupling is left out. Where an edge is made of the levels of W, other than s levels, it can change that carrier's mass severalfold, and the other values change with the mass.", "Masses are in electron masses, at the polar phonons' energy from each band edge, and α is the Fröhlich coupling. The model leaves out short-range forces, which can trap a carrier whatever its α.", "Here k is in the reciprocal vectors of the cell that is given.", "The remaining notes are on the crystal's structure and ground state.", "In a wide-gap oxide of Ti, V, Nb, Ta, Mo or W, the gap in r²SCAN is typically 0 to 15% below the measured edge of absorption, by our tests."], "values": {"electron_frohlich_coupling": 5.32, "electron_polaron_binding_meV": 351, "electron_polaron_mass_m_e": null, "hole_frohlich_coupling": null, "hole_polaron_binding_meV": null, "hole_polaron_mass_m_e": null, "mean_longitudinal_polar_phonon_meV": 61}, "structure": {"cell": {"a": 8.906, "b": 5.84, "c": 12.882, "beta": 105.07}, "sites": [["Ba", "4e", 0.0177, 0.0173, 0.3654], ["La", "4e", 0.3042, 0.5127, 0.4162], ["La", "4e", 0.4332, 0.0176, 0.6319], ["W", "4e", 0.2182, 0.0264, 0.1616], ["O", "4e", 0.0045, 0.0262, 0.1572], ["O", "4e", 0.1932, 0.2383, 0.0418], ["O", "4e", 0.2051, 0.7306, 0.5692], ["O", "4e", 0.2423, 0.1891, 0.7479], ["O", "4e", 0.2649, 0.6458, 0.7927], ["O", "4e", 0.4425, 0.047, 0.1784], ["O", "4e", 0.4948, 0.2381, 0.4901]], "relaxed_in": "r²SCAN", "starting_structure": "a calculated one from the Materials Project"}, "ground_state": {"method": "r²SCAN", "program": "dft", "energy_above_hull_meV_per_atom": 0, "magnetic_order": "none"}, "notes_on_the_results": {"notes": ["ε∞ is 4.57 and ε₀ is 28.4, and 1/ε∞ − 1/ε₀, as a mean over directions, is 0.183. The longitudinal polar modes that screen most lie between 24 and 87 meV. One mean stands for them only roughly.", "Electrons, at the zone-boundary point k = (0.5, 0, 0): the conductivity mass is 3.4, and α uses ⟨√m⟩² = 3.5. Summed over the polar modes, α is 5.32, and with a mean phonon of 61 meV the length √(ħ/2mω) is 4.2 Å. The polaron is bound by 351 meV, and its mass is 25. With the band's anisotropy, the coupling adds to the polaron's mass, to first order, as α = 7.20 would in a round band. By direction and band, the masses run from about 1.2 to 13 or more, so one mass stands for them only roughly. The polaron's mass counts as no value, since at so strong a coupling it rises steeply with any error in α, and the carrier may trap itself. Another valley at a point near k = (0, 0.38, 0), 0.07 eV further from the gap, is left out.", "Holes, at a point near k = (0.25, 0, 0.25): the conductivity mass is 8.0, and α uses ⟨√m⟩² = 6.9. Summed over the polar modes, α is 7.48, and with a mean phonon of 61 meV the length √(ħ/2mω) is 3.0 Å. The polaron is bound by 538 meV, and its mass is 170. By direction and band, the masses run from about 2.9 to 16 or more, so one mass stands for them only roughly. The polaron's binding and mass are unsure, since so strongly coupled a carrier may well trap itself and hop, which a large polaron's model doesn't describe. None of these numbers for the holes counts as a value, since in some directions their band turns back short of the energy at which its mass is fitted, so that the fitted masses jump from one direction to the next.", "Each band within 0.12 eV of an edge is calculated out to 0.4 Å⁻¹ from it, and interpolated smoothly between the calculated directions. The conductivity mass is from the carriers' mean squared speed in those bands, by Boltzmann's weights. Their kT is set to two fifths of the phonons' energy, so that a parabolic band's current would be carried at that energy.", "For the coupling and the range of masses, a band is taken as a parabola in each direction, which understates α and the polaron's mass where it flattens further out. Where it doesn't reach the phonons' energy, the parabola is fitted where it comes nearest to that, and is rough. In the coupling, a split-off band counts by its Boltzmann factor at 300 K, or is left out if it's over 0.04 eV away and flat in some direction. A polaron's mass is the conductivity mass times the factor that Feynman's whole solution gives for the ellipsoid that best fits its band."]}, "run_times": {"this_property": ["r²SCAN DFPT Γ-point phonons, permittivity and Born charges with their ground state (44 atoms, 18 k-points, further k-points of its own for the field's response): 4.5 min on 16 vCPUs (Intel Xeon).", "r²SCAN single point with band energies, 6 runs (44 atoms, 18 k-points): from 8 s (bands at 1 k-point) to 2.5 min (bands at 197 k-points) on 16 vCPUs, summing to 4.8 min.", "Together these used 2.5 vCPU-hours."]}}